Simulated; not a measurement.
{"formula": "Sr3Ca4Au4", "space_group": "Immm", "property": "orbital make-up of the electronic states", "method": {"name": "r²SCAN, with Löwdin's projections of the states", "program": "our DFT code", "known_error": "In our tests on 61 crystals, our DFT code and VASP agreed within 0.05 eV on a centre and 1 point on a share nine times in ten, but another choice of orbitals often changes a share by 10 to 60% of itself, and typically moves a centre by 0.1 eV, or by 0.3 for an early metal's d and 0.7 for a metal's p."}, "notes": ["Our DFT code projects the states on free atoms' orbitals, made orthogonal by Löwdin's method, and our own script averages over energy, so counts and shares are approximate.", "A shell's centre is the mean energy of the middle 80% of its filled states, over all its element's atoms, and its marks are the means around their 10% and 90% points. Its count includes its share of the bonds, so a formally empty shell has one too.", "Energies are from the Fermi level, and states are counted down to −12 eV. A shell may have gaps between its marks, so its centre is a mean and needn't be a level. Weight in a distant band can pull a mark far out, and the centre too.", "Densities of states are of both spins, and are converged to about 5%, except beside narrow peaks and in dips. Those at the Fermi level are averaged over about 0.1 eV, so beside a steep edge they take in its tail.", "The rest of the states lies in shells that aren't named, such as most elements' outer s, or in no orbital, as between the atoms. Most metals' empty p shells aren't projected on, so their neighbours' counts and shares take in part of that weight.", "The empty d shells of Sr and Ca are projected on for the shares, and not for the counts.", "The d shells of Sr and Ca are wide enough to take in part of the neighbours' states, so their weight at the Fermi level can be too high.", "These states are calculated without spin–orbit coupling, which would split Au 5d."], "structure": {"cell": {"a": 4.289, "b": 9.256, "c": 17.076}, "sites": [["Sr", "2a", 0, 0, 0], ["Sr", "4j", 0.5, 0, 0.3965], ["Ca", "8l", 0, 0.3106, 0.3286], ["Au", "4h", 0, 0.2139, 0.5], ["Au", "4i", 0, 0, 0.2465]], "relaxed_in": "r²SCAN", "starting_structure": "a calculated one from the Alexandria database"}, "values": {"filled_shells": {"Au 5d": {"electrons_per_atom": 9.9, "centre_eV": -4.76, "lower_mark_eV": -5.0, "upper_mark_eV": -4.4}}, "states_at_the_fermi_level_per_eV_per_atom": 0.7, "mean_states_per_eV_per_atom_in_ranges_from_the_fermi_level": {"−1.5 to 0 eV": 0.48, "−0.3 to 0 eV": 0.59, "0 to 0.3 eV": 0.73, "0 to 1.5 eV": 0.96}, "shares_at_the_fermi_level_percent": {"Sr 4d": 31, "Ca 3d": 29, "Au 5d": 2, "the rest": 39}, "states_at_the_fermi_level_per_eV_per_atom_of_its_element": {"Sr 4d": 0.78, "Ca 3d": 0.56, "Au 5d": 0.037}}, "ground_state": {"method": "r²SCAN", "program": "our DFT code", "energy_above_hull_meV_per_atom": 34, "magnetic_order": "none"}, "repeats": [{"of": "the analysis of the shells", "report": ["Our own script projected VASP's r²SCAN states of our DFT code's structure on free atoms' orbitals, made orthogonal by Löwdin's method, so counts and shares are approximate.", "Filled states per atom, of the shells that this analysis covers, with their centre, and in brackets their mean energies around the 10% and the 90% mark: Au 5d, 9.9 electrons at −4.79 eV (−5.04 to −4.47).", "Energies are from the Fermi level, and states are counted down to −12 eV. A shell may have gaps between its marks, and a little weight in a distant band can pull either one far out."]}, {"of": "the analysis of the Fermi level", "report": ["Our own script projected VASP's r²SCAN states of our DFT code's structure on free atoms' orbitals, made orthogonal by Löwdin's method, so counts and shares are approximate.", "States at the Fermi level, per eV and per atom of each element: Sr 4d 0.779, Ca 3d 0.555 and Au 5d 0.036. So the states there are 30% Sr 4d, 29% Ca 3d, 2% Au 5d and 39% in other orbitals. The d shells of Sr and Ca are wide enough to take in part of their neighbours' states, so their shares can be too high.", "All the states, of both spins, per eV and atom: 0.696 at the Fermi level. Below it they average 0.592 over 0.3 eV and 0.476 over 1.5 eV, and above it 0.735 and 0.955.", "Within 1.5 eV of the Fermi level, and averaged over about 0.1 eV, that density is highest (1.38) at +1.25 eV. It is lowest (0.34) at −0.45 eV."]}], "notes_on_the_results": {"notes": ["Within 1.5 eV of the Fermi level the density of states, per eV and atom and averaged over about 0.1 eV, is highest (1.40) at +1.25 eV. Within 1.5 eV of the Fermi level it is lowest (0.35) at −0.45 eV."]}, "run_times": {"this_property": ["Our DFT code, r²SCAN single point with density of states, 2 runs (11 atoms, 9×9×9 k-mesh, 16×16×16 k-mesh for the density of states): 99 s to 1.7 min each on 16 vCPUs (AMD EPYC).", "Of these, the runs added for the analysis of the shells (methods run: r²SCAN) used 27 vCPU-minutes.", "Of these, the runs added for the analysis of the Fermi level (methods run: r²SCAN) used 26 vCPU-minutes.", "A calculation may also rest on runs that weren't added for it."]}}